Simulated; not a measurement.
{"formula": "MgCdSn2As4", "space_group": "I-4", "property": "point defect", "of": {"defect": "interstitial H"}, "method": {"name": "HSE06 supercell at one k-point, with the atoms held where r²SCAN+rVV10 left them after a search in PBEsol, and corrected for its size", "program": "VASP 6.6.1, with our DFT code for the band gap and the permittivities, and pydefect 0.10.1 for the correction", "known_error": "Hydrogen's levels were 0.09 eV from measured ones on average in eight semiconductors."}, "notes": ["Charges from +1 to −1 were calculated, in a supercell of 48 atoms whose images lie 11.3 Å apart. There, at one mean-value k-point, away from Γ, VASP relaxed ten defect structures with PBEsol, and then, with r²SCAN+rVV10, the best at each charge that the defect held. A relaxation stops, often at its first step in the second functional, once it is predicted to gain under 4 meV more in the first or 8 meV in the second, and that gain is counted. One that runs out of steps may have up to 50 meV left. The size correction (after Kumagai and Oba) uses a static permittivity of 13.8 to 14.3 by axis.", "Only its likeliest places were calculated, so a lower one may have been missed. Only the nearest neighbours are listed, so longer bonds may be left out.", "A shallow level's depth isn't the hybrid's own, since the model takes its mass and permittivity from the study in r²SCAN."], "caution": "The crystal's structure or ground state is in some doubt; see the notes after the results.", "values": {"host_band_gap_eV": 0.84, "stable_charges": [1, 0], "transition_levels": [{"charges": "+1/0", "above_valence_band_eV": 0.84, "below_conduction_band_eV": 0.0, "kind": "shallow donor"}]}, "structure": {"cell": {"a": 6.094, "c": 11.909}, "sites": [["Mg", "2a", 0, 0, 0], ["Cd", "2c", 0, 0.5, 0.25], ["Sn", "2b", 0, 0, 0.5], ["Sn", "2d", 0, 0.5, 0.75], ["As", "8g", 0.2469, 0.2521, 0.8765]], "relaxed_in": "r²SCAN+rVV10", "starting_structure": "a calculated one from the Open Quantum Materials Database"}, "ground_state": {"method": "r²SCAN+rVV10", "program": "our DFT code", "energy_above_hull_meV_per_atom": 0, "magnetic_order": "none"}, "notes_on_the_results": {"notes": ["VASP then ran HSE06 on three of the defect's structures and on the perfect cell, with the atoms held. Those are the states that were stable in r²SCAN or might become so, and the hybrid hasn't tested any other charge. The valence-band top is the perfect cell's highest level, moved by r²SCAN's step from its k-point to the true top, and the gap of 0.8 eV is HSE06's by our DFT code. These values leave out spin–orbit coupling, which narrows the ground state's gap by 0.08 eV.", "As the Fermi level rises through the gap, the defect's charge goes from +1 to 0. (+1/0) is shallow: no deeper state of its electron was found, and a hydrogen-like model with a calculated band mass of 0.077 free-electron masses binds it by under 0.01 eV. No negative state was found to be stable in the gap (though the crossing (+1/−1) lies only 0.26 eV inside the conduction band).", "Counting from the valence-band top, the study from r²SCAN+rVV10's energies, in the same gap, has (+1/0) shallow, under 0.01 eV from the conduction-band bottom by a hydrogen-like model.", "At a charge of +1, it has 1 As at 1.56 Å.", "The remaining notes are on the crystal's structure and ground state.", "At its size, the gap in r²SCAN+rVV10 is typically 20 to 40% too narrow, by our tests, and can be under half the real one."]}, "run_times": {"this_property": ["Our DFT code, r²SCAN single point, 2 runs (8 atoms): 11 s (4×4×4 k-mesh) and 19 s (200 k-points) on 4 vCPUs (AMD EPYC).", "Our DFT code, r²SCAN single point with band energies, 3 runs (8 atoms, 5×5×5 k-mesh): from 12 s (bands at 3 k-points) to 30 s (bands at 97 k-points) on 4 vCPUs (AMD EPYC), summing to 56 s.", "Our DFT code, HSE06 single point (8 atoms, 75 k-points): 43 s on 16 vCPUs (AMD EPYC).", "Our DFT code, r²SCAN DFPT Γ-point phonons, permittivity and Born charges with their ground state (8 atoms, 200 k-points, further k-points of its own for the field's response): 2.8 min on 16 vCPUs (AMD EPYC).", "pydefect, finite-size charge corrections, 14 runs: 2 to 3 s each on 4 vCPUs, summing to 34 s.", "Its runs, timed or not, include those on the perfect crystal, and the semilocal search for the defect's structures."]}}